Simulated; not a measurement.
{"formula": "Na(N2H4)2(BH4)", "space_group": "Cc", "property": "Bader charges", "method": {"name": "r²SCAN, with Bader's analysis of the density", "program": "our DFT code", "known_error": "In our tests on over 100 crystals, our DFT code's and VASP's mean charges of an element differed by 0.01 e in the median, and by about 0.3 e at most, in perchlorates, where our DFT code's match a calculation with all the electrons."}, "notes": ["Sites are numbered by element in the order of the structure's list, and are given only where an element's atoms differ by 0.05 e or more.", "A Bader charge is not an oxidation state: in a salt it's usually smaller, and in an alloy it also counts how the atoms share the space.", "Our own script averages the atoms' charges, and gives any maximum of the density on a bond between two like atoms of a non-metal or metalloid to those atoms.", "The remaining notes are on the crystal's structure and ground state.", "The gap in r²SCAN is typically 20 to 30% too narrow, by our tests."], "structure": {"cell": {"a": 6.333, "b": 11.392, "c": 8.457, "beta": 101.6}, "sites": [["Na", "4a", 0, 0.077, 0.0011], ["B", "4a", 0.2232, 0.2515, 0.2496], ["N", "4a", 0.1973, 0.0924, 0.6558], ["N", "4a", 0.2127, 0.434, 0.668], ["N", "4a", 0.2918, 0.4086, 0.837], ["N", "4a", 0.2856, 0.0778, 0.8261], ["H", "4a", 0.0664, 0.2671, 0.14], ["H", "4a", 0.0751, 0.3874, 0.628], ["H", "4a", 0.0739, 0.1505, 0.6486], ["H", "4a", 0.1716, 0.373, 0.8855], ["H", "4a", 0.1712, 0.4797, 0.1619], ["H", "4a", 0.1683, 0.2473, 0.3803], ["H", "4a", 0.3085, 0.1323, 0.6023], ["H", "4a", 0.3119, 0.1597, 0.2255], ["H", "4a", 0.3362, 0.007, 0.3398], ["H", "4a", 0.3474, 0.3331, 0.2513], ["H", "4a", 0.405, 0.3448, 0.8411], ["H", "4a", 0.4192, 0.1293, 0.8564]], "relaxed_in": "r²SCAN", "starting_structure": "a calculated one from the Materials Cloud three-dimensional crystals database, as copied in the data set Massive Atomic Diversity"}, "values": {"mean_charges_e": {"Na": 0.88, "B": 1.8, "N": -0.78, "H": 0.04}, "charges_of_unlike_sites_e": {"H1": -0.66, "H2": 0.37, "H3": 0.38, "H4": 0.37, "H5": 0.39, "H6": -0.65, "H7": 0.38, "H8": -0.65, "H9": 0.38, "H10": -0.66, "H11": 0.39, "H12": 0.38}, "mean_basin_volumes_Å3": {"Na": 9.2, "B": 4.0, "N": 15.2, "H": 6.3}}, "ground_state": {"method": "r²SCAN", "program": "our DFT code", "energy_above_hull_meV_per_atom": 227, "magnetic_order": "none"}, "run_times": {"this_property": ["Our DFT code, r²SCAN single point with Bader charges (36 atoms, 144 k-points): 15 s on 16 vCPUs (AMD EPYC)."]}}